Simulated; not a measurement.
{"formula": "K3EuSi3O8(OH)2", "space_group": "Pnma", "property": "refractive index and optical absorption", "method": {"name": "r²SCAN by independent particles, moved to HSE06's gap, without excitons, local fields, phonons or spin–orbit coupling", "program": "dft", "known_error": "We have no test on magnets, and in our tests on 54 other crystals with direct gaps over 1.2 eV, it missed the refractive index measured below the gap by 3% on average."}, "notes": ["Spin–orbit coupling, which is left out, splits a partly filled f shell, and may change the gap and this spectrum markedly.", "The onsets share the error of HSE06's gap. We have no test on trivalent europium, whose empty 4f level may set the gap, and in our tests on three chalcogenides of divalent europium, whose gaps start from 4f levels, HSE06 was 1 to 1.5 eV narrower than the measured gap.", "Coordinates of k are in the reciprocal axes of the conventional cell.", "The remaining notes are on the crystal's structure and ground state.", "r²SCAN puts Eu's filled 4f levels too high, which narrows the gap of a compound of divalent Eu or closes it, and its volume can be 5% too small. It also binds trivalent Eu too weakly, by about 0.6 eV for each Eu atom beyond its usual error, in our test against measurement.", "Beside the open 4f shell of trivalent Ce, Eu or Yb, the gap in r²SCAN usually opens at the 4f levels, and was 4 to 8 times too narrow in our tests on five oxides.", "r²SCAN can choose the wrong magnetic order, or give one to a crystal that really has none."], "caution": "Some of these results are doubtful; see the notes after them.", "structure": {"cell": {"a": 13.238, "b": 13.584, "c": 5.932}, "sites": [["K", "4c", 0.1259, 0.25, 0.0723], ["K", "8d", 0.1368, 0.0184, 0.4165], ["Eu", "4c", 0.4574, 0.25, 0.9202], ["H", "8d", 0.0733, 0.0619, 0.8902], ["Si", "4c", 0.2486, 0.25, 0.5743], ["Si", "8d", 0.0982, 0.6006, 0.9155], ["O", "4c", 0.1283, 0.25, 0.5583], ["O", "4c", 0.2925, 0.25, 0.8253], ["O", "8d", 0.0317, 0.6274, 0.1357], ["O", "8d", 0.0411, 0.6246, 0.6835], ["O", "8d", 0.1324, 0.0178, 0.9185], ["O", "8d", 0.2102, 0.6536, 0.9295]], "relaxed_in": "r²SCAN", "starting_structure": "a calculated one from the Materials Project"}, "values": {"refractive_index_at_long_wavelengths": 1.53, "electronic_permittivity": 2.35, "refractive_index_at_589_nm": 1.54, "refractive_index_at_589_nm_by_polarisation": {"along a": 1.56, "along b": 1.53, "along c": 1.54}, "birefringence_at_long_wavelengths": 0.032, "birefringence_at_589_nm": 0.036, "abbe_number": 68, "onset_of_direct_absorption_at_1_per_μm_eV": 4.21, "onset_above_band_gap_eV": 0.12, "onset_of_direct_absorption_at_10_per_μm_eV": 4.27, "direct_absorption_at_589_nm_per_μm": 0, "efficiency_of_an_ideal_solar_cell_0.5_μm_thick_by_direct_absorption_percent": 0.0}, "ground_state": {"method": "r²SCAN", "program": "dft", "energy_above_hull_meV_per_atom": 0, "magnetic_order": "ferromagnetic", "kind_of_order_is_decided_in_this_method": false}, "notes_on_the_results": {"notes": ["Every transition is moved up by 3.31 eV, which makes the least direct gap 4.13 eV, as in HSE06. The band gap in HSE06 is 4.09 eV, and without phonons nothing is absorbed between the two.", "The transition across r²SCAN's least direct gap, at the zone-boundary point k = (0, 0, 0.5), is forbidden or nearly so: its Kane energy 2|p|²/m is under 0.01 eV. No transition at that point up to 3.0 eV higher has a mean Kane energy of 1 eV.", "Some polarisation reaches 1 per μm at 4.19 eV, and each has done so by 4.76 eV. But they don't all reach it at once until 4.93 eV. By axis, it is first reached at 4.21 eV along a, 4.76 eV along b and 4.19 eV along c.", "Up to 11 eV, the mean ε₂, smoothed by 0.1 eV, has peaks of 0.26 at 4.3 eV, 0.33 at 5.2 eV and 1.6 at 10.8 eV.", "The shift exceeds the gap that it corrects, so the strength of the absorption near the edge is uncertain. Where that absorption is strong, the index is uncertain too, even at long wavelengths. In a magnet one shift for all transitions is crude, and those within an ion's own shell, which colour many such crystals, are missing. r²SCAN misplaces the f levels of Eu, so the transitions from or to them are unreliable.", "The remaining notes are on the crystal's structure and ground state.", "Its Eu has a moment of about 6 μB, which marks it as trivalent, or nearly so. The real trivalent ion has no moment in its ground state, since its orbital moment, which is left out here, cancels its spin. r²SCAN also puts its one empty majority-spin 4f level at or just above the Fermi level, which closes any real gap or makes it far too narrow.", "The magnetic order is undecided, since the lowest states are too close to rank with confidence."]}, "run_times": {"this_property": ["HSE06 single point with band energies (76 atoms, 6 k-points, bands at 6 k-points, spin-polarised): 2.5 min on 32 vCPUs (AMD EPYC).", "r²SCAN single point with independent-particle optics (76 atoms, 40 k-points, 20-point k-mesh for the optics, 522 bands, k·p interpolation between the k-points, spin-polarised): 4.3 min on 16 vCPUs (AMD EPYC).", "r²SCAN single point with independent-particle optics (76 atoms, 40 k-points, 1 k-point for the optics, 144 empty bands, spin-polarised): 4.0 min on 16 vCPUs (AMD EPYC).", "Together these used 3.6 vCPU-hours."]}}